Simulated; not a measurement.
{"formula": "NbSb2", "space_group": "C2/m", "property": "Seebeck coefficient against doping and temperature", "of": {"carriers": "electrons"}, "method": {"name": "Boltzmann equation at a constant relaxation time, on r²SCAN's bands with spin–orbit coupling", "program": "The DFT code and BoltzTraP2 26.3.1", "known_error": "In our tests on six undoped semimetals at 300 K, it had the wrong sign in four, and missed the measured coefficients by 9 to 177 μV/K. In later tests with the DFT code on ScAs and WSi₂, whose bands overlap by over 1 eV, it had the right signs, and missed their small coefficients by up to 7 μV/K. Our only test on a doped crystal whose bands overlap by over 0.1 eV in r²SCAN was Cu₃SbSe₄, which is really a semiconductor, and there it missed measured coefficients by up to 340 μV/K."}, "notes": ["BoltzTraP2 interpolated the bands from 581 k-points that symmetry leaves distinct, and misses further points near the edges by about 2 meV.", "Each mass is that of one parabolic band with as many electrons and the same conductivity or Seebeck coefficient. Those are of the electrons alone, and count the undoped crystal's own among them.", "The values without an axis are for grains of all orientations side by side. In so low a symmetry the axes are the conductivity's principal ones, which are found anew at each doping and temperature.", "While one sign of carrier conducts, the coefficient depends on how the relaxation time changes with energy, and not on its length. The second set of values has scattering in proportion to the density of states, which in doped crystals missed measurements by more, nearly always falling short, and sometimes had the wrong sign. Among undoped semimetals it had the measured sign in CoSi, NbP, NbAs, TaAs and ScAs, but on r²SCAN's bands not in Fe₂VAl.", "Doping only moves the Fermi level in the static crystal's bands, which is crude at 10²¹ per cm³. Phonon drag and polarons are left out, and whether the crystal can be so doped or so heated isn't calculated."], "caution": "Some of these results are doubtful; see the notes after them.", "values": {"net_doping_per_cm3": [1e+18, 1e+19, 1e+20, 1e+21], "seebeck_coefficient_microvolt_per_K": {"300 K": [-4, -5, -16, -30], "600 K": [-18, -19, -30, -50], "900 K": [-20, -20, -29, -57]}, "seebeck_coefficient_with_scattering_by_density_of_states_microvolt_per_K": {"300 K": [-32, -34, -44, 3], "600 K": [-37, -37, -41, -5], "900 K": [-30, -30, -32, -11]}, "seebeck_coefficient_by_axis_microvolt_per_K": {"best conducting": {"300 K": [-16, -17, -29, -34], "600 K": [-45, -47, -56, -54], "900 K": [-53, -53, -60, -64]}, "second": {"300 K": [-1, -1, -9, -25], "600 K": [-11, -11, -20, -43], "900 K": [-11, -12, -19, -49]}, "third": {"300 K": [9, 8, -5, -27], "600 K": [13, 12, 0, -49], "900 K": [20, 19, 8, -52]}}, "conductivity_over_relaxation_time_1e18_per_ohm_m_s": {"300 K": [26, 26, 27, 66], "600 K": [32, 32, 33, 62], "900 K": [39, 40, 40, 59]}, "conductivity_over_relaxation_time_by_axis_1e18_per_ohm_m_s": {"best conducting": {"300 K": [31, 31, 33, 100], "600 K": [39, 39, 41, 92], "900 K": [48, 48, 50, 85]}, "second": {"300 K": [27, 27, 27, 56], "600 K": [32, 32, 32, 53], "900 K": [37, 37, 38, 52]}, "third": {"300 K": [20, 20, 20, 42], "600 K": [26, 26, 26, 41], "900 K": [33, 33, 33, 41]}}, "undoped_seebeck_coefficient_microvolt_per_K": {"300 K": -4, "600 K": -18, "900 K": -19}, "undoped_seebeck_coefficient_with_scattering_by_density_of_states_microvolt_per_K": {"300 K": -32, "600 K": -37, "900 K": -30}, "undoped_seebeck_coefficient_by_axis_microvolt_per_K": {"best conducting": {"300 K": -16, "600 K": -45, "900 K": -53}, "second": {"300 K": -1, "600 K": -10, "900 K": -11}, "third": {"300 K": 9, "600 K": 14, "900 K": 20}}, "undoped_conductivity_over_relaxation_time_1e18_per_ohm_m_s": {"300 K": 26, "600 K": 32, "900 K": 39}, "undoped_conductivity_over_relaxation_time_by_axis_1e18_per_ohm_m_s": {"best conducting": {"300 K": 31, "600 K": 39, "900 K": 48}, "second": {"300 K": 27, "600 K": 32, "900 K": 37}, "third": {"300 K": 20, "600 K": 26, "900 K": 33}}, "undoped_carriers_of_each_sign_per_cm3": {"300 K": 1.9e+20, "600 K": 2.5e+20, "900 K": 3.6e+20}, "fermi_level_above_the_conduction_band_bottom_eV": {"300 K": [0.19, 0.19, 0.2, 0.39], "600 K": [0.19, 0.19, 0.21, 0.37], "900 K": [0.2, 0.2, 0.21, 0.36]}, "conductivity_mass_in_electron_masses": {"300 K": [0.33, 0.33, 0.33, 0.43], "600 K": [0.35, 0.35, 0.36, 0.46], "900 K": [0.41, 0.41, 0.42, 0.53]}, "seebeck_mass_in_electron_masses": {"300 K": [0.88, 0.88, 0.93, 1.0], "600 K": [0.92, 0.92, 0.94, 0.93], "900 K": [0.93, 0.93, 0.94, 0.91]}, "highest_power_factor_over_relaxation_time_1e10_W_per_m_K2_s": {"300 K": 7.5, "600 K": 17, "900 K": 19}, "doping_at_that_power_factor_per_cm3": {"300 K": 6e+20, "600 K": 7e+20, "900 K": 1e+21}, "seebeck_coefficient_at_that_power_factor_microvolt_per_K": {"300 K": -40, "600 K": -57, "900 K": -57}, "overlap_of_these_bands_eV": 0.25}, "structure": {"cell": {"a": 10.283, "b": 3.677, "c": 8.401, "beta": 120.07}, "sites": [["Nb", "4i", 0.1519, 0, 0.1907], ["Sb", "4i", 0.1489, 0, 0.5355], ["Sb", "4i", 0.4047, 0, 0.1093]], "relaxed_in": "r²SCAN", "starting_structure": "a measured one from the Crystallography Open Database"}, "ground_state": {"method": "r²SCAN", "program": "dft", "energy_above_hull_meV_per_atom": 0, "magnetic_order": "none"}, "notes_on_the_results": {"notes": ["The undoped crystal's own electrons and holes change the coefficient by 10 μV/K or more up to 10²⁰ per cm³ at 300 K, up to 10²⁰ at 600 K and up to 10²¹ at 900 K, and the second set's often at heavier doping and lower temperature too. Those values hang on the overlap, and on giving electrons and holes the same relaxation time. HSE06 gives these bands no gap.", "The bands have an overlap of 0.25 eV, against an overlap of 0.30 eV without spin–orbit coupling. A narrow gap or an overlap can change much with the method, and these results with it.", "Within 0.3 eV of their bottom, the conduction bands have minima at a point near k = (0.93, 0.15, −0.43) (4 valleys), at a point near k = (0.01, 0.06, −0.5) (2 valleys, 0.14 eV higher) and at a point near k = (1, 0.13, 0) (2 valleys, 0.17 eV higher). Here k is in the reciprocal axes of the conventional cell. Valleys with a barrier of under 15 meV between them count as one.", "If the real crystal has a gap, even HSE06 may leave it too narrow or closed, since the structure was relaxed without one, which can move the bonds that set it.", "The undoped values hang on the overlap, and the coefficient above all on the assumption that electrons and holes have the same relaxation time.", "The highest power factor is sought among the dopings of 10¹⁷ to 10²¹ per cm³ that give the coefficient the carriers' own sign, and leave the Fermi level within 0.5 eV of the overlap. At 300, 600 and 900 K its coefficient is under 100 μV/K in size, so the carriers' own conduction of heat would leave a poor thermoelectric.", "The remaining notes are on the crystal's structure and ground state.", "Learned potentials relaxed some other structures of this formula and put them higher, and DFT didn't calculate them, so one may still be lower."]}, "run_times": {"this_property": ["r²SCAN+SOC single point with band energies, 3 runs (6 atoms, 400 k-points): from 19 s (bands at 88 k-points) to 36 s (bands at 268 k-points) on 16 vCPUs (AMD EPYC), summing to 86 s.", "BoltzTraP2, band interpolation and Boltzmann transport (6 atoms, 8 bands, 581 irreducible k-points): 7 s on 4 vCPUs (AMD EPYC).", "BoltzTraP2, band interpolation and search for valleys (6 atoms, 8 bands, 581 irreducible k-points): 6 s on 4 vCPUs (AMD EPYC).", "Together these used 24 vCPU-minutes."]}}